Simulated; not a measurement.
{"step": "C2H2* → CHC* + H*", "face": "Pt(111)", "about": "Part of a network of reactions for the thermal atomic layer deposition of Pt on itself. The slab was cut from the crystal at rev-vdW-DF2's lattice (a = 3.954 Å), and is 6.8 Å thick, with its lowest 50% of atoms held. In rev-vdW-DF2's tests of this slab with Cl, CO and an adatom, a finer k-mesh than the energies' moved an energy of adsorption by up to 0.02 eV (1.5%), a wider cell (where the site was the same) by 0.03 eV (1.7%), and more held layers by 0.04 eV (2.7%), where the percentages are of those energies' mean size.", "method": "Plane-wave PAW DFT in our DFT code. rev-vdW-DF2 made the structures and vibrations, from starts that learned potentials proposed, and r²SCAN+rVV10, optB88-vdW and RPBE are single points on those structures. optB88-vdW is close kin to rev-vdW-DF2, so their agreement shows little, and RPBE has no dispersion, so it binds large fragments too weakly. A star marks what is adsorbed. Each fragment is alone in its cell on a clean face, where a film that grows is crowded and rough. Energies are electronic, with no zero-point energy unless they say so. The slab is Pt76, with its lowest 38 atoms held, in a cell of 1.29 nm² by 22.5 Å, with a dipole correction. Its k-mesh is 2×2 shifted for structures and 3×3 shifted for energies, which are extrapolated from a Gaussian smearing of 0.2 eV. Each energy had a search for lower electronic states. rev-vdW-DF2's also tested for a magnet, and the other methods have spin only where it found one. Wavenumbers are with the slab held still, so by the reduced mass the stretch of a bond to one of its atoms is too low, by up to about half where that atom is much the lighter. Reactants and products are each at their lowest found, and apart, from runs that aren't among those timed here. Free molecules and solids were relaxed in rev-vdW-DF2 too, in cells and meshes of their own, and each method has one cutoff for them and the slab. Atoms count as bonded within 1.22 times the sum of their covalent radii plus 0.1 Å, and hollows of different stacking aren't told apart.", "search": "The learned potential PET-MAD began 18 scans and 40 guesses with the bonds half made, and refined the lowest, which it also tried at 24 other places. Another learned potential climbed from 32 copies of the lowest tops. DFT tried 4 of the lowest paths, and a lower one may exist. Moves between sites and conformers are taken to be faster than the step. One calculator jumped between all these structures, which is the likely cause of any warning on its trajectory's energy.", "known_errors": ["Against 15 barriers of small molecules on Ru, Rh, Ir and NiAl, derived from measurements (three are those of functionals that match molecular beams, one of them RPBE), the mean absolute error was 0.41 eV (46% of the mean size) in rev-vdW-DF2, 0.50 (55%) in r²SCAN+rVV10, 0.35 (39%) in optB88-vdW and 0.16 (18%) in RPBE. On average rev-vdW-DF2 put the 7 from the gas 0.56 eV (77%) too low, the 5 splittings on the surface 0.29 eV (31%) too low and the 3 recombinations 0.28 eV (22%) too high. In rev-vdW-DF2, 29 differences between them of over 0.2 eV (0.87 on average) were 58% off, and 86% had the right sign. So rev-vdW-DF2 missed our pass mark (0.2 eV and 25%, with differences under 50% off and 85% right in sign). RPBE met it. Trends between faces are barely tested. No measured case had a halogen, a precursor or a large ligand, or was on Mo or a silicide.", "A random 162 steps were searched again on PET-MAD alone, about three times as hard and from another seed. In rev-vdW-DF2 its top was over 0.1 eV lower (about 14% of a typical barrier) in 24, and that much higher in 11. Only 10 of the lower ones were converged saddles that lead to the products, and those were at most 0.5 eV lower.", "As a test of the program alone, VASP made r²SCAN+rVV10 single points on the same structures for 1099 steps of smaller fragments without spin. Its barriers differed from our DFT code's by a mean 0.004 eV (0.6% of their mean size), and by at most 0.03."], "outcome": "The top is a saddle that was converged on DFT's forces, with a negative curvature along its mode. DFT relaxations from its two sides gave the structures before and after it. Those could stop at 0.05 eV/Å, so either may be a shelf and no true minimum.", "top_above_the_reactants_eV": {"rev-vdW-DF2": 1.3, "r²SCAN+rVV10": 1.24, "optB88-vdW": 1.39, "RPBE": 1.39, "range": "0.15 eV, 11% of their mean size (0.15 eV without RPBE)"}, "top_above_the_free_molecule_eV": {"rev-vdW-DF2": -1.41, "r²SCAN+rVV10": -1.83, "optB88-vdW": -1.15, "RPBE": -0.52, "range": "1.31 eV, 107% of their mean size (0.68 eV without RPBE)", "signs": "agree"}, "reaction_energy_eV": {"rev-vdW-DF2": 0.66, "r²SCAN+rVV10": 0.5, "optB88-vdW": 0.78, "RPBE": 0.79, "range": "0.29 eV, 42% of their mean size (0.28 eV without RPBE)", "signs": "agree"}, "rates": {"about": "By transition-state theory, at kT/h over the highest in free energy of the top and the two sides, with no tunnelling, diffusion or count of equivalent paths. Where two fragments meet, a constant is per site, and is to be multiplied by both coverages. The adsorbate's atoms vibrate harmonically on a rigid slab, with imaginary modes and those under 50 cm⁻¹ raised to that, which understates the entropy of what is loosely bound.", "°C": [200, 300, 400], "forward": {"rev-vdW-DF2_zero_point_change_to_the_top_eV": -0.17, "rev-vdW-DF2_prefactor_over_the_top_at_300_°C_per_s": "1.1e+13", "log10_rate_constant_per_s": {"rev-vdW-DF2": [0.9, 3.1, 4.7], "r²SCAN+rVV10": [1.6, 3.6, 5.1], "optB88-vdW": [0.0, 2.3, 4.0], "RPBE": [-0.1, 2.3, 3.9], "range": [1.7, 1.3, 1.2], "range_without_RPBE": [1.6, 1.3, 1.1]}}, "backward": {"rev-vdW-DF2_zero_point_change_to_the_top_eV": 0.02, "rev-vdW-DF2_prefactor_over_the_top_at_300_°C_per_s": "4.3e+12", "log10_rate_constant_per_s": {"rev-vdW-DF2": [5.6, 6.9, 7.7], "r²SCAN+rVV10": [4.6, 6.0, 7.0], "optB88-vdW": [5.9, 7.1, 8.0], "RPBE": [6.1, 7.2, 8.0], "range": [1.5, 1.2, 1.0], "range_without_RPBE": [1.3, 1.1, 1.0]}}, "from_the_gas": {"about": "Of an ideal gas that is trapped at every collision, and then either leaves or takes this step, on 15 sites a nm².", "collisions_per_site_and_s_at_10_Pa": [16000.0, 14000.0, 13000.0], "log10_chance_per_collision": {"rev-vdW-DF2": [0.0, 0.0, 0.0], "r²SCAN+rVV10": [0.0, 0.0, 0.0], "optB88-vdW": [0.0, 0.0, 0.0], "RPBE": [0.0, 0.0, -0.1], "range": [0.0, 0.0, 0.1], "range_without_RPBE": [0.0, 0.0, 0.0]}}}, "in_rev-vdW-DF2": {"apart": {"C2H2*": "C to 2 Pt (×2)", "CHC*": "C to 3 Pt; C to 2 Pt", "H*": "H to 3 Pt"}, "along_the_path": {"before": {"eV_against_the_top_on_the_structures_mesh": -1.26, "parting_C3–H4_Å": 1.09, "bonded": "C to 2 Pt (×2)"}, "top": {"eV_against_the_top_on_the_structures_mesh": 0.0, "parting_C3–H4_Å": 1.58, "bonded": "C to 2 Pt; C to 3 Pt; H to 1 Pt"}, "after": {"eV_against_the_top_on_the_structures_mesh": -0.45, "parting_C3–H4_Å": 2.62, "bonded": "C to 2 Pt; C to 3 Pt; H to 1 Pt"}}, "at_the_top": {"bonds_to_the_slab_Å": {"C1–Pt(s)": [2.07, 2.12], "C3–Pt(s)": [1.97, 2.08, 2.15], "H4–Pt(s)": [1.65]}, "own_bonds_Å": {"C1–H2": 1.09, "C1–C3": 1.41}, "bader_charge_e": -0.18, "bader_charges_e": {"C1": -0.12, "H2": 0.12, "C3": -0.25, "H4": 0.07}, "work_function_eV": {"clean": 5.95, "with_it": 5.54}, "d_band_centre_of_the_bonded_atoms_when_clean_eV": -2.18, "largest_move_of_a_slab_atom_Å": 0.35, "wavenumbers_cm-1": "926i 291 315 401 462 487 576 742 967 1189 1841 3063", "structure_Å": "C1 0.00 0.00 1.56; H2 0.41 0.01 2.58; C3 -1.16 0.62 1.06; H4 -1.91 1.79 1.82; Pt(s) 0.59 -1.59 0.29; Pt(s) 0.62 1.18 -0.02; Pt(s) -2.06 -0.75 -0.03; Pt(s) -2.22 2.23 0.26"}}, "notes": ["No barrier was sought between the gas and its adsorbed state."], "run_times": ["a search for a fragment's poses with the learned potential PET-MAD (80 atoms): 116 s on 16 vCPUs (AMD EPYC).", "a search for a step's saddles with the learned potential PET-MAD (80 atoms): 458 s on 16 vCPUs (Intel Xeon).", "rev-vdW-DF2 search for a saddle and its ends in our DFT code, with the learned potential PET-MAD choosing the steps, 2 runs (80 atoms): 696 to 1,078 s each on 16 vCPUs (Intel Xeon).", "rev-vdW-DF2 relaxation of a slab in our DFT code (76 atoms): 85 s on 16 vCPUs (Intel Xeon).", "rev-vdW-DF2 single point on a slab in our DFT code, with a search for lower electronic states, 3 runs (76 to 80 atoms): 46 to 604 s each on 16 vCPUs (AMD EPYC, Intel Xeon).", "r²SCAN+rVV10 single point on a slab in our DFT code, with a search for lower electronic states, 2 runs (76 to 80 atoms): 208 to 299 s each on 16 vCPUs (AMD EPYC, Intel Xeon).", "optB88-vdW single point on a slab in our DFT code, with a search for lower electronic states, 2 runs (76 to 80 atoms): 71 to 158 s each on 16 vCPUs (AMD EPYC, Intel Xeon).", "RPBE single point on a slab in our DFT code, with a search for lower electronic states, 2 runs (76 to 80 atoms): 78 to 157 s each on 16 vCPUs (AMD EPYC, Intel Xeon).", "searches for saddles and their ends with a learned potential, and not DFT (80 atoms): 4 s on one shared H100.", "rev-vdW-DF2 force constants of an adsorbate by finite differences in our DFT code (80 atoms): 1,614 s on 16 vCPUs (Intel Xeon)."]}